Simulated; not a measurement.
{"formula": "AlSb2Te2BrCl4", "space_group": "C2/c", "property": "electric field gradients and quadrupole couplings", "method": {"name": "r²SCAN+rVV10", "program": "dft", "known_error": "In our tests on 74 crystals, 83 quadrupole couplings of various elements lay typically 10% from the measured ones, and within 25% four times in five, though small ones can be far off."}, "notes": ["The gradients are for atoms at rest. Vzz is the tensor's principal value of largest size. A coupling is the size of eQVzz/h, for the isotope's tabulated quadrupole moment Q (Stone, IAEA, INDC(NDS)-0833, 2021). A site's number counts its element's sites in the structure's order.", "Spin–orbit coupling is left out, which can move the gradients at and beside Sb and Te. In our tests it moved some heavy elements' by next to nothing, and Bi's in Bi₂Se₃ by over half.", "The remaining notes are on the crystal's structure and ground state.", "With spin–orbit coupling a gap in r²SCAN+rVV10 is usually too narrow, so it needn't be nearer the real one than the gap without."], "caution": "Some of these results are doubtful; see the notes after them.", "values": {"sites": {"Al": {"Vzz_1e21_V_per_m2": -0.88, "asymmetry": 0.49, "isotope": "27Al", "quadrupole_coupling_size_MHz": 3.11, "highest_NQR_line_MHz": 0.894}, "Sb1": {"Vzz_1e21_V_per_m2": -13.1, "asymmetry": 0.82, "isotope": "121Sb", "quadrupole_coupling_size_MHz": 172, "highest_NQR_line_MHz": 46.8}, "Sb2": {"Vzz_1e21_V_per_m2": -14.0, "asymmetry": 0.49, "isotope": "121Sb", "quadrupole_coupling_size_MHz": 184, "highest_NQR_line_MHz": 52.8}, "Te1": {"Vzz_1e21_V_per_m2": -15.7, "asymmetry": 0.21}, "Te2": {"Vzz_1e21_V_per_m2": -13.8, "asymmetry": 0.3}, "Br1": {"Vzz_1e21_V_per_m2": -22.2, "asymmetry": 0.52, "isotope": "79Br", "quadrupole_coupling_size_MHz": 166, "highest_NQR_line_MHz": 86.6}, "Br2": {"Vzz_1e21_V_per_m2": -21.2, "asymmetry": 0.49, "isotope": "79Br", "quadrupole_coupling_size_MHz": 159, "highest_NQR_line_MHz": 82.4}, "Cl1": {"Vzz_1e21_V_per_m2": 12.2, "asymmetry": 0.05, "Vzz_axis": "towards a neighbouring Al", "isotope": "35Cl", "quadrupole_coupling_size_MHz": 24.0, "highest_NQR_line_MHz": 12.0}, "Cl2": {"Vzz_1e21_V_per_m2": 11.2, "asymmetry": 0.2, "Vzz_axis": "towards a neighbouring Al", "isotope": "35Cl", "quadrupole_coupling_size_MHz": 22.1, "highest_NQR_line_MHz": 11.1}, "Cl3": {"Vzz_1e21_V_per_m2": 10.4, "asymmetry": 0.62, "Vzz_axis": "towards a neighbouring Al", "isotope": "35Cl", "quadrupole_coupling_size_MHz": 20.6, "highest_NQR_line_MHz": 10.9}, "Cl4": {"Vzz_1e21_V_per_m2": 10.4, "asymmetry": 0.61, "Vzz_axis": "towards a neighbouring Al", "isotope": "35Cl", "quadrupole_coupling_size_MHz": 20.6, "highest_NQR_line_MHz": 10.9}}}, "structure": {"cell": {"a": 21.195, "b": 8.326, "c": 13.257, "beta": 98.77}, "sites": [["Al", "8f", 0.232, 0.1246, 0.1726], ["Sb", "8f", 0.0602, 0.3725, 0.1095], ["Sb", "8f", 0.0649, 0.1222, 0.6089], ["Te", "8f", 0.0714, 0.1266, 0.957], ["Te", "8f", 0.0768, 0.3764, 0.462], ["Br", "4e", 0, 0.1249, 0.25], ["Br", "4e", 0, 0.6248, 0.25], ["Cl", "8f", 0.1675, 0.3698, 0.7759], ["Cl", "8f", 0.1714, 0.1178, 0.2872], ["Cl", "8f", 0.2051, 0.3417, 0.0863], ["Cl", "8f", 0.211, 0.0861, 0.5784]], "relaxed_in": "r²SCAN+rVV10", "starting_structure": "a measured one from the Crystallography Open Database"}, "ground_state": {"method": "r²SCAN+rVV10", "program": "dft", "energy_above_hull_meV_per_atom": 0, "magnetic_order": "none"}, "notes_on_the_results": {"notes": ["By Löwdin's projections, Cl1's p orbital along the axis of Vzz holds 1.70 electrons, and the two across it 1.90 each on average; Cl2's p orbital along the axis of Vzz holds 1.71 electrons, and the two across it 1.90 each on average; Cl4's p orbital along the axis of Vzz holds 1.71 electrons, and the two across it 1.88 each on average. These counts move charge from anions to cations, so they compare only between sites with like neighbours, and to about 0.03 electron. In our tests such counts followed large changes of a gradient, but not always those of about 10%.", "Where the asymmetry is near 1, Vzz's sign and axis say little.", "The remaining notes are on the crystal's structure and ground state.", "The ground state's band edges weren't searched for again with spin–orbit coupling, so its gap with that may be too wide.", "At its size, the gap in r²SCAN+rVV10 is typically 20 to 40% too narrow, by our tests, and can be under half the real one."]}, "run_times": {"this_property": ["r²SCAN+rVV10 single point with electric field gradients (40 atoms, 36 k-points): 32 s on 16 vCPUs (AMD EPYC).", "r²SCAN+rVV10 single point (40 atoms, 36 k-points): 53 s on 16 vCPUs (AMD EPYC).", "Together these used 23 vCPU-minutes."]}}